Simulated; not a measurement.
{"formula": "Sr2ZnBiSb", "space_group": "Cmc2_1", "property": "phonon spectrum", "method": {"name": "harmonic phonons by finite displacements in r²SCAN+rVV10", "program": "The DFT code for the forces and phonopy 4.13 for the interpolation, with our own scripts for the force constants and sums", "known_error": "In our tests of r²SCAN on insulators without moments, the highest optical frequency at Γ, without any longitudinal shift, was typically 1.3% from the measured one (91 crystals) and the entropy at 298 K 1.2% (62), with nine in ten within about 6 and 4%, but one soft polar mode was 30% too low."}, "notes": ["The force constants are from frozen waves at 6 distinct wavevectors, on a superlattice that is at least 9 Å across.", "The LO–TO splitting is from Born charges and ε∞ found by perturbation theory with r²SCAN.", "The optical frequencies at Γ are without the shift of the longitudinal modes.", "On a superlattice under 10 Å across the displacements may be off by 5% or more, since it has few of the long waves on which they rest.", "The sums over the modes are given whether or not the crystal survives to each temperature, and leave out anharmonicity and thermal expansion.", "An instability between the calculated wavevectors could be missed, as could a weak one to a uniform strain.", "The Debye temperature is that of a Debye spectrum with the same mean frequency, and can lie far from the usual one, which rests on the sound waves.", "The dispersion's lines are in the reciprocal axes of the conventional cell, and run from Γ up to the wave that doubles the primitive cell. A point with * is interpolated, which is least sure for the lowest branches, and can make a real mode imaginary. At ζ = 0 the longitudinal modes have their shift for that direction. On a superlattice under 10 Å across, a low mode with * can be off by half or more, as one was in our test of HfVGe.", "Wavevectors q are in the reciprocal axes of the conventional cell. After ≡ comes the shortest equivalent one.", "The vibrations are calculated without spin–orbit coupling, which can shift them with such heavy atoms.", "The remaining notes are on the crystal's structure and ground state.", "The ground state's two gaps alone don't show whether spin–orbit coupling has inverted the bands.", "Without spin–orbit coupling, the gap in r²SCAN+rVV10 of a compound of Pb, Bi or Po can be far wider than the real one, as it is in PbTe and Bi₂Te₃.", "With spin–orbit coupling a gap in r²SCAN+rVV10 is usually too narrow, unless the bands are inverted, so it needn't be nearer the real one than the gap without."], "values": {"has_imaginary_modes": false, "highest_frequency_cm-1": 170, "optical_frequencies_at_gamma_cm-1": [49, 51, 52, 60, 67, 74, 78, 85, 88, 88, 93, 100, 101, 111, 114, 118, 121, 122, 125, 139, 139, 140, 140, 147, 151, 155, 166], "highest_longitudinal_frequency_at_gamma_cm-1": 169, "frequencies_at_zone_boundary_cm-1": {"q = (1, 0, 1/2) ≡ (0, 1, 1/2)": [20, 20, 46, 46, 59, 59, 67, 67, 72, 72, 82, 82, 92, 92, 102, 102, 104, 104, 119, 119, 132, 132, 134, 134, 151, 151, 154, 154, 159, 159], "q = (0, 0, 1/2)": [20, 20, 40, 40, 43, 43, 70, 70, 81, 81, 85, 85, 93, 93, 98, 98, 110, 110, 117, 117, 126, 126, 137, 137, 150, 150, 155, 155, 160, 160], "q = (1, 0, 0) ≡ (0, 1, 0)": [23, 39, 42, 44, 52, 55, 58, 62, 64, 76, 81, 84, 85, 89, 99, 103, 110, 116, 121, 124, 125, 137, 138, 140, 144, 146, 151, 154, 156, 163], "q = (1/2, 1/2, 1/2)": [25, 25, 55, 55, 63, 63, 67, 67, 82, 82, 90, 90, 99, 99, 102, 102, 113, 113, 116, 116, 122, 122, 128, 128, 151, 151, 154, 154, 160, 160], "q = (1/2, 1/2, 0)": [44, 45, 48, 59, 60, 62, 71, 74, 75, 78, 85, 90, 94, 97, 99, 107, 112, 112, 114, 115, 119, 123, 125, 126, 138, 150, 154, 160, 163, 168]}, "dispersion_cm-1": {"(ζ, 0, 0)": {"ζ = 0": [0, 0, 0, 49, 51, 52, 60, 67, 74, 78, 85, 88, 88, 94, 100, 101, 111, 114, 118, 121, 122, 125, 139, 139, 140, 147, 151, 153, 166, 169], "ζ = 1/2*": [44, 46, 51, 51, 61, 67, 70, 73, 76, 76, 84, 92, 95, 96, 99, 107, 109, 113, 114, 116, 121, 122, 123, 127, 138, 150, 154, 161, 162, 167], "ζ = 1": [23, 39, 42, 44, 52, 55, 58, 62, 64, 76, 81, 84, 85, 89, 99, 103, 110, 116, 121, 124, 125, 137, 138, 140, 144, 146, 151, 154, 156, 163]}, "(0, ζ, 0)": {"ζ = 0": [0, 0, 0, 50, 51, 52, 60, 67, 74, 79, 85, 88, 88, 93, 100, 102, 111, 114, 121, 122, 125, 133, 139, 140, 140, 147, 151, 154, 155, 166], "ζ = 1/2*": [15, 22, 30, 46, 51, 55, 61, 65, 69, 76, 83, 85, 90, 92, 97, 101, 113, 114, 121, 122, 125, 137, 139, 140, 141, 146, 151, 154, 156, 164], "ζ = 1": [23, 39, 42, 44, 52, 55, 58, 62, 64, 76, 81, 84, 85, 89, 99, 103, 110, 116, 121, 124, 125, 137, 138, 140, 144, 146, 151, 154, 156, 163]}, "(0, 0, ζ)": {"ζ = 0": [0, 0, 0, 49, 51, 52, 60, 70, 74, 78, 87, 88, 88, 93, 101, 102, 114, 118, 118, 121, 122, 126, 139, 140, 140, 147, 149, 155, 157, 166], "ζ = 1/4*": [14, 22, 23, 43, 48, 49, 57, 76, 77, 78, 86, 87, 88, 94, 100, 105, 106, 116, 117, 120, 126, 129, 130, 140, 147, 150, 152, 154, 158, 164], "ζ = 1/2": [20, 20, 40, 40, 43, 43, 70, 70, 81, 81, 85, 85, 93, 93, 98, 98, 110, 110, 117, 117, 126, 126, 137, 137, 150, 150, 155, 155, 160, 160]}}, "density_of_states": {"bin_width_cm-1": 10, "percent_of_modes": [0, 1, 3, 2, 5, 6, 8, 6, 10, 8, 7, 10, 9, 5, 5, 9, 5]}, "mean_frequency_cm-1": 101, "mean_frequency_by_element_cm-1": {"Sr": 106, "Zn": 112, "Bi": 73, "Sb": 106}, "debye_temperature_of_the_mean_frequency_K": 193, "widest_gap_cm-1": 0, "zero_point_energy_meV_per_atom": 18.7, "vibrational_free_energy_meV_per_atom": {"50 K": 17, "100 K": 10, "200 K": -20, "298 K": -62, "600 K": -235, "1000 K": -525}, "vibrational_entropy_J_per_K_mol_atoms": {"50 K": 8.4, "100 K": 20.5, "200 K": 36.1, "298 K": 45.7, "600 K": 62.9, "1000 K": 75.6}, "isochoric_heat_capacity_J_per_K_mol_atoms": {"50 K": 13.3, "100 K": 20.7, "200 K": 23.7, "298 K": 24.4, "600 K": 24.8, "1000 K": 24.9}, "isochoric_specific_heat_at_298_K_J_per_g_K": 0.213, "mean_on_site_force_constant_N_per_m": {"Sr": 65, "Zn": 54, "Bi": 81, "Sb": 89}, "rms_displacement_along_one_axis_at_298_K_Å": {"Sr": 0.131, "Zn": 0.13, "Bi": 0.126, "Sb": 0.102}, "rms_displacement_along_one_axis_at_0_K_Å": {"Sr": 0.048, "Zn": 0.052, "Bi": 0.038, "Sb": 0.039}, "rms_displacement_by_axis_at_298_K_Å": {"Sr": {"a": 0.11, "b": 0.125, "c": 0.155}, "Zn": {"a": 0.11, "b": 0.136, "c": 0.142}, "Bi": {"a": 0.1, "b": 0.102, "c": 0.165}, "Sb": {"a": 0.089, "b": 0.112, "c": 0.104}}}, "structure": {"cell": {"a": 4.716, "b": 17.783, "c": 7.715}, "sites": [["Sr", "4a", 0, 0.0222, 0], ["Sr", "4a", 0, 0.2033, 0.3019], ["Zn", "4a", 0, 0.4126, 0.151], ["Bi", "4a", 0, 0.1661, 0.7372], ["Sb", "4a", 0, 0.4344, 0.7861]], "relaxed_in": "r²SCAN+rVV10", "starting_structure": "a calculated one from the Open Quantum Materials Database"}, "ground_state": {"method": "r²SCAN+rVV10", "program": "dft", "energy_above_hull_meV_per_atom": 21, "magnetic_order": "none"}, "notes_on_the_results": {"notes": ["The zone's boundary is listed only where a wave doubles the cell. The softest mode there has 52% of its kinetic energy on Bi and 38% on Sr, and moves the atoms mostly along c. Sr moves furthest.", "The spectrum has no gap wider than 6 cm⁻¹."]}, "run_times": {"this_property": ["r²SCAN+rVV10 single point (10 atoms, 192 k-points): 47 s on 4 vCPUs (AMD EPYC).", "r²SCAN+rVV10 single point, 80 runs: from 18 s (10 atoms, 192 k-points) to 75 s (20 atoms, 96 k-points) on 16 vCPUs (AMD EPYC), summing to 62 min.", "r²SCAN DFPT permittivity and Born charges with their ground state (10 atoms, 144 k-points, further k-points of its own for the field's response): 1.7 min on 16 vCPUs (AMD EPYC).", "phonopy, phonon spectrum and thermal properties from given force constants (10 atoms): 2 s on 4 vCPUs (AMD EPYC).", "phonopy, phonon density of states from given force constants (10 atoms): 2 s on 4 vCPUs (AMD EPYC).", "phonopy, phonon dispersion from given force constants (10 atoms): 2 s on 4 vCPUs (AMD EPYC).", "Together these used 17 vCPU-hours."]}}